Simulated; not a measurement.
{"formula": "K2Co3V2O8(OH)2", "space_group": "C2/m", "property": "lattice thermal conductivity", "of": {"temperature_K": 300}, "method": {"name": "the phonons' Boltzmann equation with three-phonon, four-phonon and isotope scattering but none by spins, and wave-like tunnelling between branches, on forces from r²SCAN+U", "program": "The DFT code, phono3py 4.13 and FourPhonon 1.3, with our own scripts for the force constants", "known_error": "In our test of r²SCAN near 300 K on 44 crystals that are bonded in three dimensions, it lay typically 13% above single crystals' measured values and 50% above polycrystals', and one in ten was off by a factor of 2. None of those was a metal or a magnet, or held hydrogen."}, "notes": ["The crystal is taken as perfectly ordered, and any mixing of its elements on one kind of site, as in a solid solution, would usually lower the conductivity, and greatly if their masses differ widely.", "The conductivity is a mean over directions, for the perfect lattice as it is at 0 K, whether or not that survives to this temperature.", "The force constants were fitted to the forces in 38 randomly displaced supercells, with Born charges found by perturbation theory with PBEsol+U, on the crystal as relaxed in that, with a U of 3.32 eV on Co and 2.4 eV on V.", "The strongest bonds set the cubic forces' share, which says little of a loosely held atom.", "The carriers' medians are weighted by the heat that each mode carries, and that of the free path needn't be the product of the other two. These medians follow whichever modes still carry the heat, so more scattering can raise them.", "The carriers' speed along a direction is only its part that way, and the figures that name no direction are of the mean.", "Branches are counted from the lowest at each wavevector.", "The phonons' mesh has 378 wavevectors, and a listed mode's share of the heat is that of all its equivalent wavevectors together. The modes nearest Γ also stand for the longer waves that the mesh misses, so their shares, and those of the lowest frequencies, depend on the mesh.", "Tunnelling between branches is in the conductivity, and is left out of the shares of the heat and of the medians.", "Hydrogen's zero-point motion is large, and its effect on the force constants is left out. In our test, r²SCAN gave LiH 1.5 times its measured conductivity, and NaH 3 times a pressed pellet's.", "An element's sites are numbered in the order in which the structure lists them.", "The heat capacity and the diffusivity too are the vibrations' alone.", "Wavevectors q are in the reciprocal axes of the conventional cell.", "The remaining notes are on the crystal's structure and ground state.", "In our tests on oxides, the gap in r²SCAN with a U missed measured ones by 0.5 eV on average, and was about as often too wide as too narrow.", "r²SCAN+U can choose the wrong magnetic order, or give one to a crystal that really has none."], "structure": {"cell": {"a": 15.1, "b": 5.97, "c": 5.25, "beta": 104.72}, "sites": [["K", "4i", 0.2352, 0, 0.2949], ["Co", "2a", 0, 0, 0], ["Co", "4h", 0, 0.261, 0.5], ["V", "4i", 0.3818, 0, 0.9112], ["O", "4i", 0.0704, 0, 0.7158], ["O", "4i", 0.2665, 0, 0.8213], ["O", "4i", 0.4174, 0, 0.2534], ["O", "8j", 0.0823, 0.2613, 0.2222], ["H", "4i", 0.1369, 0, 0.7523]], "relaxed_in": "r²SCAN+U (U = 2.3 eV on Co and 1 eV on V)", "starting_structure": "a calculated one from the Open Quantum Materials Database"}, "values": {"conductivity_W_per_m_K": 3.4, "conductivity_by_axis_W_per_m_K": {"a": 2.0, "b": 4.0, "c": 4.3}, "principal_conductivities_W_per_m_K": [1.9, 4.0, 4.3], "isotopically_pure_conductivity_W_per_m_K": 3.4, "conductivity_in_100_nm_grains_W_per_m_K": 2.5, "conductivity_by_axis_within_one_100_nm_grain_W_per_m_K": {"a": 1.4, "b": 3.0, "c": 3.2}, "frequency_below_which_heat_is_carried_in_100_nm_grains_cm-1": {"50%": 64, "90%": 181}, "percent_of_heat_by_the_lowest_three_branches_in_100_nm_grains": 71, "lattice_thermal_diffusivity_mm2_per_s": 1.4, "isochoric_heat_capacity_MJ_per_m3_K": 2.48, "heat_carriers": {"median_free_path_nm": 31, "median_speed_km_per_s": 3.0, "median_lifetime_ps": 9.4, "percent_of_heat_capacity_that_carries_half_the_heat": 0.55}, "heat_carriers_along_the_best_direction": {"median_speed_km_per_s": 2.4, "median_lifetime_ps": 7.8, "percent_of_heat_capacity_that_carries_half_the_heat": 0.38}, "heat_carriers_along_the_worst_direction": {"median_speed_km_per_s": 2.1, "median_lifetime_ps": 13, "percent_of_heat_capacity_that_carries_half_the_heat": 0.15}, "frequency_below_which_heat_is_carried_cm-1": {"50%": 54, "90%": 152}, "percent_of_heat_by_frequency_cm-1": {"0 to 25": 10, "25 to 50": 36, "50 to 75": 28, "75 to 100": 8, "100 to 125": 4, "125 to 150": 4, "150 to 175": 3, "175 to 200": 1, "200 to 225": 1, "225 to 250": 1, "over 250": 5}, "percent_of_heat_by_branch": {"1": 25, "2": 30, "3": 25, "4": 3, "5": 1, "6": 1, "7 to 57": 16}, "modes_that_carry_the_most_heat": [{"branch": 3, "at": "q = (0, 0, 1/9)", "equivalent_wavevectors": 2, "frequency_cm-1": 47, "speed_km_per_s": 6.4, "lifetime_ps": 19, "percent_of_heat": 4.1}, {"branch": 2, "at": "q = (0, 1/7, 0)", "equivalent_wavevectors": 2, "frequency_cm-1": 26, "speed_km_per_s": 3.3, "lifetime_ps": 55, "percent_of_heat": 3.7}, {"branch": 2, "at": "q = (1/3, 0, 0)", "equivalent_wavevectors": 2, "frequency_cm-1": 19, "speed_km_per_s": 2.5, "lifetime_ps": 88, "percent_of_heat": 3.1}, {"branch": 3, "at": "q = (0, 1/7, 1/9)", "equivalent_wavevectors": 4, "frequency_cm-1": 65, "speed_km_per_s": 5.8, "lifetime_ps": 9.4, "percent_of_heat": 3.1}, {"branch": 3, "at": "q = (0, 1/7, 0)", "equivalent_wavevectors": 2, "frequency_cm-1": 48, "speed_km_per_s": 5.8, "lifetime_ps": 13, "percent_of_heat": 2.9}, {"branch": 3, "at": "q = (1/3, 1/7, 0)", "equivalent_wavevectors": 4, "frequency_cm-1": 54, "speed_km_per_s": 5.0, "lifetime_ps": 11, "percent_of_heat": 2.7}, {"branch": 1, "at": "q = (1/3, 1/7, 0)", "equivalent_wavevectors": 4, "frequency_cm-1": 31, "speed_km_per_s": 3.0, "lifetime_ps": 25, "percent_of_heat": 2.3}, {"branch": 2, "at": "q = (0, 0, 1/9)", "equivalent_wavevectors": 2, "frequency_cm-1": 23, "speed_km_per_s": 3.1, "lifetime_ps": 42, "percent_of_heat": 2.2}], "heat_capacity_weighted_anharmonic_linewidth_percent_of_frequency": 3.4, "cubic_forces_at_classical_thermal_displacements_percent_of_harmonic": 17, "four_phonon_percent_of_heat_carrying_phonons_scattering": 13, "tunnelling_percent_of_conductivity": 11}, "ground_state": {"method": "r²SCAN+U", "program": "dft", "energy_above_hull_meV_per_atom": 0, "magnetic_order": "antiferromagnetic"}, "notes_on_the_results": {"notes": ["The direction of the lowest principal value lies 4° from the normal to b and c.", "The forces are those of the antiferromagnetic state that was calculated, at 0 K. Its spins or orbitals then have less symmetry than the crystal, so the fit averages the force constants over their domains, and misses the harmonic forces by 1.1%. Heat that the spins carry is left out, and so is their scattering of phonons. That scattering would lower the lattice's part, above all where the spins are disordered. In our test at 300 K, MnF₂, MnO and MnTe, and NiO and Fe₂O₃ with a U, came out at 0.7 to 1.4 times their measured conductivities, but Cr₂O₃ at 3.4 times.", "The conductivity would be 18% higher without four-phonon scattering, and unchanged in the relaxation-time approximation.", "Our own correction for the longest sound waves, which phono3py's mesh samples poorly, gives 16% of the conductivity.", "The grains' walls are taken to scatter every phonon. The conductivity in grains includes 0.39 W/(m K) of tunnelling, which was calculated again with the walls' scattering added to the modes' widths. The values by axis within one grain include tunnelling.", "Tunnelling isn't calculated again for the mean values without four-phonon scattering and with one isotope of each element, but is held at 0.39 W/(m K).", "By the fitted force constants, the lowest optical mode at Γ is 86 cm⁻¹, moving the atoms mostly along b, with 78% of its kinetic energy on K and 14% on O (10% on O2); and the lowest mode of the waves that double the cell, at the zone-boundary point q = (1, 0, 0), is 37 cm⁻¹, moving the atoms mostly along b, with 41% of its kinetic energy on Co (27% on Co2 and 14% on Co1), 31% on O (14% on O4) and 21% on V. Under 40 cm⁻¹ the fit can be off by tens of cm⁻¹, and can hide a weak instability. A mode can be low because its atoms are heavy, so these shares needn't show which atom is held most loosely.", "A separate calculation of its harmonic spectrum, by frozen waves, found no imaginary mode at its own wavevectors."]}, "run_times": {"this_property": ["Drawing of randomly displaced supercells: 3 s on 4 vCPUs (AMD EPYC).", "r²SCAN+U single point, 42 runs (spin-polarised): from 34 s (114 atoms, 2 k-points) to 14 min (114 atoms, 2×2×2 k-mesh) on 16 vCPUs (AMD EPYC), summing to 1.9 h.", "PBEsol+U single point, 3 runs (38 atoms, spin-polarised): from 14 s (24 k-points) to 53 s (105 k-points) on 16 vCPUs (AMD EPYC), summing to 87 s.", "PBEsol+U search for the lowest filling of the orbitals (38 atoms, 8 k-points, spin-polarised, light settings): 12 min on 4 vCPUs (AMD EPYC).", "PBEsol+U relaxation (38 atoms, 24 k-points, spin-polarised, 7 steps): 27 s on 16 vCPUs (AMD EPYC).", "PBEsol+U single point with band energies, 3 runs (38 atoms, 105 k-points, spin-polarised): from 45 s (bands at 30 k-points) to 75 s (bands at 110 k-points) on 16 vCPUs (AMD EPYC), summing to 2.9 min.", "PBEsol+U DFPT permittivity and Born charges with their ground state (38 atoms, 40 k-points, 80-point k-mesh for the field's response in a reduced basis, spin-polarised): 9.8 min on 32 vCPUs (AMD EPYC).", "phono3py and FourPhonon, phonon Boltzmann transport with three-phonon scattering and randomly sampled four-phonon processes, after a fit of force constants to given forces (19 atoms, 378 three-phonon q-points): 5.8 min on 16 vCPUs (AMD EPYC).", "Together these used 40 vCPU-hours."]}}